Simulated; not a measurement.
{"formula": "Ba3SrMg2Si4O14", "space_group": "Cm", "property": "elastic stiffness", "method": {"name": "r²SCAN, from the stresses under strains of about 1% with the atoms relaxed, at 0 K", "program": "dft", "known_error": "In our tests of r²SCAN on semiconductors and insulators without moments, the bulk modulus was typically 6% from the measured one (167 crystals), and the shear modulus 4%, mostly too high (57)."}, "notes": ["The constants are the independent ones, in Voigt's notation, with x along a and y in the plane of a and b.", "The first three moduli are a polycrystal's, as Hill's means of Reuss's and Voigt's bounds, and they give the sound speeds and the Debye temperature. The hydrostatic bulk modulus is a single crystal's, in the limit of zero pressure. The minimum conductivity is Cahill's estimate of what vibrations alone would carry in the same solid fully disordered, at high temperature, and isn't the crystal's.", "An elastically stable crystal can still have unstable vibrations.", "The remaining notes are on the crystal's structure and ground state.", "The gap in r²SCAN is typically 20 to 30% too narrow, by our tests."], "structure": {"cell": {"a": 11.496, "b": 11.617, "c": 5.345, "beta": 90.53}, "sites": [["Ba", "2a", 0, 0, 0], ["Ba", "4b", 0.1613, 0.3345, 0.9776], ["Sr", "2a", 0.3289, 0, 0.9949], ["Mg", "4b", 0.413, 0.2492, 0.4835], ["Si", "2a", 0.5185, 0, 0.4359], ["Si", "2a", 0.7974, 0, 0.4444], ["Si", "4b", 0.1694, 0.1354, 0.5338], ["O", "2a", 0.1695, 0, 0.6394], ["O", "2a", 0.5114, 0, 0.7358], ["O", "2a", 0.6583, 0, 0.3515], ["O", "2a", 0.8015, 0, 0.7447], ["O", "4b", 0.0522, 0.191, 0.6547], ["O", "4b", 0.173, 0.1354, 0.2332], ["O", "4b", 0.2819, 0.191, 0.6767], ["O", "4b", 0.3521, 0.3863, 0.3103], ["O", "4b", 0.4649, 0.1132, 0.2949]], "relaxed_in": "r²SCAN", "starting_structure": "a calculated one from the Materials Project"}, "values": {"bulk_modulus_GPa": 91.1, "shear_modulus_GPa": 44.6, "young_modulus_GPa": 115, "poisson_ratio": 0.29, "elastically_stable": true, "elastic_constants_GPa": {"C11": 164, "C12": 56.4, "C13": 61.8, "C22": 161, "C23": 61.6, "C33": 137, "C44": 42.9, "C55": 45.2, "C66": 41.9, "C15": -0.3, "C25": -1.2, "C35": -1.9, "C46": -1.4}, "density_g_per_cm3": 4.12, "hydrostatic_bulk_modulus_GPa": 90.9, "bulk_modulus_bounds_GPa": [90.9, 91.3], "shear_modulus_bounds_GPa": [44.4, 44.8], "universal_anisotropy_index": 0.05, "bulk_over_shear_modulus": 2.04, "young_moduli_along_x_y_z_GPa": [130, 128, 103], "linear_compressibilities_along_x_y_z_per_TPa": [3.33, 3.41, 4.25], "longitudinal_sound_speed_km_per_s": 6.05, "transverse_sound_speed_km_per_s": 3.29, "mean_sound_speed_km_per_s": 3.67, "debye_temperature_K": 445, "minimum_lattice_thermal_conductivity_W_per_m_K": 1.2}, "ground_state": {"method": "r²SCAN", "program": "dft", "energy_above_hull_meV_per_atom": 1, "magnetic_order": "none"}, "run_times": {"this_property": ["r²SCAN relaxation in a fixed cell for the elastic constants, 9 runs (24 atoms, 54 k-points): from 17 s (1 step) to 55 s (5 steps) on 16 vCPUs (AMD EPYC), summing to 5.3 min."]}}